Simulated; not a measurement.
{"formula": "Ba2MnTiO6", "space_group": "R-3m", "property": "orbital make-up of the electronic states", "method": {"name": "r²SCAN+U (U = 1.7 eV on Mn and 1.4 eV on Ti), with Löwdin's projections of the states", "program": "our DFT code", "known_error": "In our tests on eleven compounds of Cr to Ni, VASP's U, which acts on other orbitals than our DFT code's, gave the d states 1 to 9 points more of the valence edge, in one made the lowest empty state another band's, and moved the d states' centre up by up to 0.4 eV and the anion's p down by up to 0.6 in the five where those were compared, while another choice of orbitals often changes a share by 10 to 60% of itself."}, "notes": ["Our DFT code projects the states on free atoms' orbitals, made orthogonal by Löwdin's method, and our own script averages over energy, so counts and shares are approximate.", "A shell's centre is the mean energy of the middle 80% of its filled states, over all its element's atoms, and its marks are the means around their 10% and 90% points. Its count includes its share of the bonds, so a formally empty shell has one too.", "What a shell has below the lowest energy that is counted, as in the 2s bands of N, O and F, is left out, so its count can be short.", "Energies are from the valence-band top, and states are counted down to −12 eV, or −17 for Ba 5p. A shell may have gaps between its marks, so its centre is a mean and needn't be a level. Weight in a distant band can pull a mark far out, and the centre too.", "The U lowers the filled states of the shell that it acts on and raises the empty ones, so these figures depend on its size.", "The shares of the highest filled and the lowest empty state are means over any states that are degenerate with them. Those within 0.3 eV can differ, since a flatter band nearby can outweigh that state.", "The rest of the states lies in shells that aren't named, such as most elements' outer s, or in no orbital, as between the atoms. Most metals' empty p shells aren't projected on, so their neighbours' counts and shares take in part of that weight.", "The empty d shell of Ba is projected on for the shares, and not for the counts.", "The d shell of Ba is wide enough to take in part of the neighbours' states, so its weight in the filled states can be too high.", "These states are calculated without spin–orbit coupling, which would split Ba 5p.", "The remaining notes are on the crystal's structure and ground state.", "In our tests on oxides, the gap in r²SCAN with a U missed measured ones by 0.5 eV on average, and was about as often too wide as too narrow.", "r²SCAN+U can choose the wrong magnetic order, or give one to a crystal that really has none."], "caution": "The crystal's structure or ground state is in some doubt; see the notes after the results.", "structure": {"cell": {"a": 5.694, "c": 27.866}, "sites": [["Ba", "6c", 0, 0, 0.1296], ["Ba", "6c", 0, 0, 0.2849], ["Mn", "3a", 0, 0, 0], ["Mn", "3b", 0, 0, 0.5], ["Ti", "6c", 0, 0, 0.4069], ["O", "18h", 0.1484, 0.8516, 0.4566], ["O", "18h", 0.1629, 0.8371, 0.039]], "relaxed_in": "r²SCAN+U (U = 1.7 eV on Mn and 1.4 eV on Ti)", "starting_structure": "a calculated one from the Materials Project"}, "values": {"filled_shells": {"Ba 5p": {"electrons_per_atom": 5.9, "centre_eV": -10.4, "lower_mark_eV": -10.7, "upper_mark_eV": -9.0}, "Mn 3d": {"electrons_per_atom": 4.8, "centre_eV": -3.84, "lower_mark_eV": -5.1, "upper_mark_eV": -1.0}, "Ti 3d": {"electrons_per_atom": 2.0, "centre_eV": -3.06, "lower_mark_eV": -4.7, "upper_mark_eV": -1.4}, "O 2p": {"electrons_per_atom": 5.1, "centre_eV": -2.15, "lower_mark_eV": -4.3, "upper_mark_eV": -0.5}}, "shares_within_0.3_eV_of_the_valence_band_top_percent": {"O 2p": 94, "Mn 3d": 2, "Ba 5d": 2, "the rest": 2}, "shares_within_0.3_eV_of_the_conduction_band_bottom_percent": {"Mn 3d": 48, "O 2p": 34, "Ti 3d": 10, "Ba 5d": 1, "the rest": 8}, "shares_of_the_highest_filled_state_percent": {"O 2p": 99, "the rest": 1}, "shares_of_the_lowest_empty_state_percent": {"Mn 3d": 47, "O 2p": 33, "Ti 3d": 12, "the rest": 7}}, "ground_state": {"method": "r²SCAN+U", "program": "our DFT code", "energy_above_hull_meV_per_atom": 26, "magnetic_order": "antiferromagnetic"}, "notes_on_the_results": {"notes": ["The highest energy at which Ba 5p holds most of the states is −10.06 eV, and the next band begins 4.70 eV above that.", "The remaining notes are on the crystal's structure and ground state.", "The crystal lies 26 meV per atom above another structure of this formula, one from our own calculations in space group R3m."]}, "run_times": {"this_property": ["Our DFT code, r²SCAN+U single point with density of states, 2 runs (40 atoms, 45 k-points, 360-point k-mesh for the density of states, spin-polarised): 4.3 to 4.8 min each on 16 vCPUs (AMD EPYC).", "Of these, the runs added for the analysis of the shells (methods run: r²SCAN+U) used 69 vCPU-minutes.", "Of these, the runs added for the analysis of the band edges (methods run: r²SCAN+U) used 78 vCPU-minutes.", "A calculation may also rest on runs that weren't added for it."]}}